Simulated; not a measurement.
{"film": "amorphous In–Ga oxide (In:Ga = 2:1)", "defect": "one added H", "series": "Added H atoms in amorphous In–Ga oxide (In:Ga = 2:1), from site to site", "method": "Plane-wave PAW DFT in our DFT code, at the one k-point (¼, ¼, ¼) and at the film's own fixed lattice. r²SCAN found the structures, with the middle of a smooth cutoff at 330 eV in the searches and then at 540 eV. HSE06, DD-PBE0 and HISS are single points at those structures, at 510 eV. DD-PBE0 has 1/ε∞ = 0.259 of exact exchange, by the film's calculated ε∞, and HISS is a double range-separated hybrid. An even number of electrons was relaxed without spin, and then tested for a lower magnetic state in r²SCAN, but in the hybrids only at saddles with a narrow gap. \"HSE06, relaxed\" is no single point, but has each structure converged again in HSE06. At each charge DFT relaxed starting structures about the site, and for a full shell that stayed there a learned potential proposed more. The lowest form at the site was taken, which needn't be the lowest in the cell. Where hops were searched, it then settled, step by step, into any lower minimum that it reaches with its electrons kept, either over less than 0.2 eV or, if that minimum is no hop away, by a way no higher than its lowest hop. Values are for the settled form unless they say otherwise. H was searched throughout one sphere, of radius 3.5 Å about an O, so its forms lie at different places. At +1 it's a hydroxyl. At −1 it was searched as H⁻ on metal, and separately as a hydroxyl beside two electrons that metals trap within 4.2 Å of the H, and a level takes the lower of those in each method unless it says otherwise. That second search mostly began by drawing two metals together as the O between them made way. It had no learned potential, hops or settling, so how fast its form arises is unknown, and charge 0 wasn't started from it. A formation energy has the Fermi level at the conduction edge, counts O from ½O₂ and H from ½H₂ at rest, and has Kumagai and Oba's correction for a charge's images. A level (q/q′) is the Fermi level at which those charges tie. Levels are counted from the same method's conduction edge in the perfect cell, with its atoms at rest, so a negative one is in the gap and a positive one in the band. That edge is at Γ, from a 2×2×2 mesh. Electrons that spread over more than a quarter of the atoms are the band's, and give no value. Atoms' shares and charges, lengths and harmonic wavenumbers are r²SCAN's. A free energy adds the ideal gas and three modes for each atom that comes or goes, and no other change in the film's vibrations or edges. To see whether the glass itself had relaxed, each full shell's form was undone, with any missing O put back in the best of up to 25 holes. A form one hop away wasn't, and may include such a gain. It's the end of one of the lowest few hops, and others may end lower. In, Ga and Zn count as bonded to O within 2.65, 2.35 and 2.5 Å, and to H within 2.45, 2.2 and 2.25. A bond to O is broken or made if it passes that by 0.15 Å on both sides. Coordinates are in Å from the O, the vacant site, the H or the middle of two H.", "film's_making": "The film is modelled by 8 cubic, periodic and stoichiometric cells of 180 atoms, with no surface and no hydrogen of their own. A learned potential cooled each from a melt, at 10 K/ps from 1,900 to 700 K, at no pressure. r²SCAN relaxed the cells to zero pressure, though a cube keeps a shear stress of about 1 GPa, and aged them: it put a vacancy (neutral, and +2) or a proton at each O, or a hydride beside each metal atom, relaxed, undid that and relaxed again, and kept any form that was over 0.04 eV lower with no O–O or metal–metal bond. A wider search can still find lower ones. A sputtered or ALD film isn't made so, and its structure may differ.", "known_errors": "At 34 sites r²SCAN's search was repeated with twice the effort and another seed. Of their 60 forms, 49 kept their energy within 0.05 eV. Seven came out lower, by up to 0.4 eV (about 30% of r²SCAN's gap), and four higher, by up to 0.75. Forms in five compositions were relaxed again in cells eight times as large, in r²SCAN at the lower cutoff and with no new search. Some bare vacancies then gave their electrons to the band, and fell by 0.4 to 1.5 eV (30% of r²SCAN's gap or more), so the small cell can hold forms that a film wouldn't. They were all three neutral ones whose filled level lay within 0.3 eV of the conduction edge, three of 13 from there to 0.7, and seven of nine at +1 within 0.6, but none of 13 deeper forms. With electrons kept at the defect, 39 levels moved by 0.05 eV (root mean square; 4% of that gap), and 81 formation energies by 0.06, but 20 others, in which more than five atoms move over 0.5 Å, by 0.18 (15%). At the same structures, 16 r²SCAN levels differed in VASP by 0.04 eV, and 40 formation energies by 0.07 (root mean squares; 3 and 5% of the gap). From each method's conduction edge, 29 levels lay on average 0.57 eV higher in r²SCAN than in the RPA with G₀W₀'s edge, and 0.40 higher in HSE06 (19 and 14% of G₀W₀'s gap). DD-PBE0's and HISS's differed from the RPA's by 2 and 5% of it (root mean squares), though their gaps are 17% wider. Those tests were made before the hydroxyl was searched at −1. With about twice the starts its energy stayed within 0.05 eV at 17 of 24 sites, fell at six, by up to 0.3 eV (about 25% of r²SCAN's gap), and rose at one, by 0.4. A site then also starts from the whole cell's other minima, which lowered about one in eight, by a median of 0.3 eV and up to 1.2. Others may be missed by as much. In cells eight times as large, 20 forms with two electrons trapped beside one H were relaxed again too. Five of the nine whose filled level lay over r²SCAN's conduction edge or within 0.3 eV of it gave them to the band, but none of 11 deeper ones. With their electrons kept, their levels moved by 0.05 eV (root mean square; 3% of r²SCAN's gap). With the hydroxyl, 13 r²SCAN levels differed in VASP by 0.02 eV (2% of the gap), and 11 lay on average 0.57 eV over the RPA's, HSE06's 0.36 over, DD-PBE0's 0.04 under and HISS's 0.06 over (19, 12, 1 and 2% of G₀W₀'s gap). The correction for images puts its whole charge at the H, which by a model of two point charges lowers its level by about 0.02 eV.", "lab_check": "We found no measured thermodynamic level or formation energy of this defect in an amorphous film, so those and their trends with composition are unchecked. r²SCAN and HSE06 make H a shallow donor in crystalline ZnO, In₂O₃ and β-Ga₂O₃, as H or muonium is observed to be, while DD-PBE0 and HISS put its (+1/−1) level 0.3 eV under β-Ga₂O₃'s conduction edge. In dense amorphous InGaZnO₄ each method makes the lowest H⁺ stabler than the lowest H⁻ up to the conduction edge, in all eight cells, and in HSE06 no neutral atom was stable at any of 58 sites, as measured carriers and muons imply. A hydroxyl beside two trapped electrons, which was searched after that check, is stabler than the cell's lowest H⁺ at the edge in one of them in DD-PBE0 and HISS, and in none in r²SCAN or HSE06. With no bar set, H⁻'s filled level there (at the 50 or so sites where it stood out from the valence band) was on average 27% shallower in HSE06 than a measured state that grows with H but may be OH's, and 3 to 6% deeper in HISS and DD-PBE0. Five of hydrogen's harmonic wavenumbers in crystalline ZnO and In₂O₃ were 5.3% from measured ones in r²SCAN (root mean square, with the stretches' anharmonicity taken out), which just misses our bar of 5%. HSE06's gap of amorphous InGaZnO₄ is 21% under measured ones, and DD-PBE0's and HISS's are 8 to 9% over.", "cell": {"atoms": "In48 Ga24 O108", "side_Å": 13.21, "film's_density_g/cm³": 6.44}, "site": "cell 7, site 161, an O that was chosen at random, apart from its cell's others", "cell's_gap_eV": {"r²SCAN": 1.38, "HSE06": 2.38, "DD-PBE0": 3.15, "HISS": 3.3, "HSE06, relaxed": 2.45}, "calculated_static_permittivity_in_the_correction": 14.8, "charges": [{"charge": "+1", "starting_structures": "57, of which 10 went to another place or bonding", "hydrogen_is": "a hydroxyl", "hydrogen": [{"nearest_O_Å": 0.977, "next_O_Å": 1.99, "between_those_O_Å": 2.9, "nearest_O's_metals": "In at 2.13 Å (5 O), In at 2.14 Å (6 O)", "Bader_charge_e": 0.61}], "from_the_chosen_site_Å": 2.74, "film's_change": {"furthest_move": "In by 1.37 Å", "move_over_0.5_Å": "1 In and 1 O", "bonds_broken": "2 In–O", "bonds_made": "3 In–O and 1 Ga–O"}, "atoms_within_3.5_Å_xyz": "H 0.00 0.00 0.00; O -0.60 0.51 0.58; O 0.43 -1.54 -1.19; In -2.20 1.34 -0.56; In 0.16 1.82 2.09; O 0.45 -1.69 2.18; In -0.08 -2.77 0.43; O -0.53 2.37 -1.63; O 2.46 1.12 -1.29; Ga -0.57 -1.56 -2.82; O -2.24 -1.68 -2.00; O 0.35 -0.02 -3.43; O 1.07 3.21 0.81", "H's_wavenumbers_cm⁻¹": [3520, 1021, 686], "formation_energy_eV": {"r²SCAN": -1.43, "HSE06": -1.25, "DD-PBE0": -0.91, "HISS": -0.85, "HSE06, relaxed": -1.2}, "of_which_the_images'_correction_in_r²SCAN_eV": 0.06, "to_add_for_a_free_energy_eV": {"for its H, against 0.05 bar of H₂": {"100 °C": 0.44}}}, {"charge": "0", "searched_without": "any start from the hydroxyl beside trapped electrons, which with one electron may be a form too, and the lowest", "starting_structures": "2, of which 2 gave electrons to the conduction band", "no_form": "r²SCAN found none here, and the hybrids weren't tried."}, {"charge": "−1", "searched_as": "H⁻ on metal", "starting_structures": "45, of which 11 gave electrons to the conduction band", "hydrogen_is": "H on metal", "hydrogen": [{"nearest_O_Å": 2.53, "its_metals": "In at 1.74 Å (5 O)", "Bader_charge_e": -0.38}], "from_the_chosen_site_Å": 2.23, "film's_change": {"furthest_move": "O by 1.28 Å", "move_over_0.5_Å": "5 O and 2 In", "bonds_broken": "3 In–O", "bonds_made": "3 In–O"}, "atoms_within_3.5_Å_xyz": "H 0.00 0.00 0.00; In -1.23 1.21 -0.22; O 1.94 1.18 1.11; O 2.15 -1.01 -0.94; In 2.25 -0.90 1.16; O -1.23 -2.48 0.01; O -2.07 0.41 1.78; O -2.49 -0.03 -1.46; In -1.33 -1.61 2.05; O 0.75 -2.05 1.96; O -0.23 2.67 -1.44; In 0.69 -3.25 -0.10; O -0.32 3.10 1.22; In -2.03 -1.97 -1.84; Ga 2.37 0.04 -2.43; Ga 1.05 2.30 2.27", "H's_wavenumbers_cm⁻¹": [1733, 643, 515], "highest_filled_Kohn–Sham_level_with_over_8%_on_H,_where_near_or_over_the_valence_edge_eV": {"r²SCAN": -1.13, "HSE06": -1.95, "DD-PBE0": -2.71, "HISS": -2.76, "HSE06, relaxed": -2.04}, "formation_energy_eV": {"r²SCAN": 1.16, "HSE06": 0.81, "DD-PBE0": 0.44, "HISS": 0.09, "HSE06, relaxed": 0.79}, "of_which_the_images'_correction_in_r²SCAN_eV": 0.08}, {"charge": "−1", "searched_as": "a hydroxyl beside two trapped electrons", "starting_structures": "102, of which 51 gave electrons to the conduction band, 2 went to another place or bonding and 6 trapped their charge elsewhere in the film", "hydrogen_is": "a hydroxyl", "hydrogen": [{"nearest_O_Å": 0.973, "next_O_Å": 2.42, "between_those_O_Å": 3.31, "nearest_O's_metals": "In at 2.21 Å (6 O), In at 2.27 Å (5 O), In at 2.33 Å (5 O)", "Bader_charge_e": 0.59}], "trapped_electrons": {"of_the_highest_filled_level": "In with 3 O has 20% (and gains 0.63 e), In with 4 O has 15% (and gains 0.46 e)", "closest_of_those_metals": "In–In at 2.86 Å, against 3.48 in the perfect film"}, "from_the_chosen_site_Å": 2.62, "film's_change": {"furthest_move": "O by 2.24 Å", "move_over_0.5_Å": "1 O, 1 In and 1 Ga", "bonds_broken": "1 In–O", "bonds_made": "1 Ga–O"}, "atoms_within_3.5_Å_xyz": "H 0.00 0.00 0.00; O -0.52 -0.71 0.41; O 2.05 0.86 -0.96; O 0.12 2.18 1.08; O -0.59 -0.82 -2.33; In 0.04 -2.39 -1.10; In -2.25 0.33 1.32; In 0.40 -1.67 2.25; In 2.15 1.65 1.03; O -2.62 1.39 -0.41; O 1.92 -0.26 2.37; O 0.91 -2.97 0.76; O 0.21 2.17 -2.36; In -0.54 3.16 -0.69; O 2.02 -2.22 -1.64; In -2.57 0.30 -2.25; O -1.47 -0.92 2.97", "H's_wavenumbers_cm⁻¹": [3624, 887, 714], "trapped_electrons'_Kohn–Sham_level_eV": {"r²SCAN": -0.42, "HSE06": -0.98, "DD-PBE0": -1.7, "HISS": -1.51, "HSE06, relaxed": -1.12}, "formation_energy_eV": {"r²SCAN": 0.73, "HSE06": 0.75, "DD-PBE0": 0.43, "HISS": 0.74, "HSE06, relaxed": 0.69}, "of_which_the_images'_correction_in_r²SCAN_eV": 0.07, "to_add_for_a_free_energy_eV": {"for its H, against 0.05 bar of H₂": {"100 °C": 0.44}}, "relaxed_at_+1,_in_r²SCAN_at_the_lower_cutoff": {"over_the_form_given_at_+1_eV": 0.22, "film's_furthest_atom_from_its_first_place_Å": 0.29}}], "level_(+1/−1)_from_the_conduction_edge_eV": {"r²SCAN": 1.08, "HSE06": 1.0, "DD-PBE0": 0.67, "HISS": 0.47, "HSE06, relaxed": 0.94}, "that_level_with_each_form_at_−1_eV": {"searched as H⁻ on metal": {"r²SCAN": 1.3, "HSE06": 1.03, "DD-PBE0": 0.68, "HISS": 0.47, "HSE06, relaxed": 0.99}, "searched as a hydroxyl beside two trapped electrons": {"r²SCAN": 1.08, "HSE06": 1.0, "DD-PBE0": 0.67, "HISS": 0.79, "HSE06, relaxed": 0.94}}, "stable_charge_at_the_conduction_edge,_before_any_hop": {"r²SCAN": "+1", "HSE06": "+1", "DD-PBE0": "+1", "HISS": "+1", "HSE06, relaxed": "+1"}, "those_methods_agree_on_it": true, "notes": ["In the first form at −1, the film doesn't go back once the defect is undone, but in r²SCAN stays 0.21 eV over where it began."], "note_on_the_runs": "A run of rough relaxations has up to four, with the time of all and the steps of the longest.", "run_times": ["rough r²SCAN relaxations of a search, in our DFT code, 32 runs (180 to 181 atoms): 67 to 808 s each on 8 vCPUs (AMD EPYC, Intel Xeon).", "relaxations with a learned potential, and not DFT, 2 runs (181 atoms): 4 to 8 s each on one shared H100.", "r²SCAN relaxation and single point, in our DFT code, 5 runs (180 to 181 atoms): 169 to 351 s each on 8 vCPUs (AMD EPYC, Intel Xeon).", "single points in HSE06, DD-PBE0, HISS, with the search for lower states, in our DFT code, 3 runs (180 to 181 atoms): 39 to 43 s each on one H200.", "HSE06 relaxation and single point, in our DFT code, 3 runs (180 to 181 atoms): 22 to 25 s each on one H200.", "r²SCAN force constants by finite differences, in our DFT code, 3 runs (181 atoms): 186 to 657 s each on 8 vCPUs (AMD EPYC).", "the molecule H₂ in each method, in our DFT code (2 atoms): 61 s on one H200.", "rough r²SCAN relaxations of a search, in our DFT code, 28 runs (180 to 181 atoms): 216 to 2,241 s each on 4 vCPUs (AMD EPYC, Intel Xeon).", "single points in HSE06, DD-PBE0, HISS, with the search for lower states, in our DFT code (181 atoms): 42 s on one H100.", "HSE06 relaxation and single point, in our DFT code (181 atoms): 25 s on one H100.", "rough r²SCAN relaxations of a search, in our DFT code (180 atoms): 7 s on one H200.", "r²SCAN relaxation and single point, in our DFT code (180 atoms): 15 s on one H200.", "single points in r²SCAN, HSE06, DD-PBE0, HISS, with the search for lower states, in our DFT code (180 atoms): 129 s on one H200.", "single points in HSE06, with the search for lower states, in our DFT code (180 atoms): 40 s on one H200."]}